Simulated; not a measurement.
{"material": "amorphous Al₂Mg₂O₅ on monolayer MoSe₂", "family": "amorphous insulators on monolayer channels", "design": {"channel": "MoSe2", "host": "Mg", "guest": "Al", "share": 0.5, "nitrogen": 0}, "what": "one periodic stack of amorphous Al₂Mg₂O₅ and monolayer MoSe₂, with two interfaces", "formula": "Al34Mg34Mo12H8O89Se24", "method": "A stack is periodic, with one perfect trigonal prismatic sheet of 12 formula units between the two faces of a film of the insulator. The film was melted and quenched alone by the learned potential PET-MAD, with every mass set to 25 u, and four hydrogens on each face, which extra anions balance (two H₂O in an oxide). Restraints kept it within 21 Å, the anions apart, and each hydrogen on an anion near its face. That potential, with D3's dispersion, laid the sheet on the film and set the stack's height. Then r²SCAN+rVV10 relaxed its atoms for up to about eight steps at Γ, and r²SCAN at one other k-point lined up the sheet and the film's middle by the potentials at their atoms. The insulator's edges are medians over 6 cells of the glass alone, which PET-MAD quenched and r²SCAN relaxed. They are from PBE0 with 1/ε∞ of exact exchange, in one snapshot of PET-MAD's zero-point and 300 K vibrations. The sheet is cut from the 2H crystal, as r²SCAN+rVV10 relaxes that. Its edges are the free sheet's in HSE06, each moved as spin–orbit coupling moves r²SCAN's. The code is our DFT code, but for the crystal, the spin–orbit shifts and the glass's ε∞, which are VASP's.", "check_against_measurements": {"summary": "This method failed its check, against 20 barriers for holes by photoemission on MoS₂ and WS₂ of one or more layers. A change of insulator was 1.31 eV off (root mean square), where 0.5 was allowed and predicting no change gives 1.28. The values were 1.0 eV off, and the worst, one each of TiO₂ and ZnO, 2.5 eV. Three changes of channel on silica were 0.95 eV off, against 0.57. Six conduction edges by internal photoemission were from 0.4 eV too low to 1.4 eV too high. These figures are from before hydrogen was tethered to the anions in the melt. The channel's gap, which the barrier for electrons subtracts, is unchecked, as are the density, the permittivity and the bonds.", "properties": {}}, "caveats": ["The barriers rest on the dipoles of the film's faces, which the potential and the assumed amount of hydrogen set, and the standard errors leave that out. The potential feels no long-range field, and nothing keeps a film unpolarised. So a stack's barriers are for the film's middle, between faces whose own can differ by 2 eV. An insulator that is grown on a sheet may meet it quite differently, and its screening of the sheet's gap isn't included.", "A stack has a gap if r²SCAN gives it over 0.3 eV at its one k-point. The others are averaged in, and the mean is unsound if they are the majority.", "By our own rule, a cell is partly crystallised if its cations' strongest Bragg peak is over half a perfect crystal's. Glassy ones have 0.15 to 0.4 of it, and some lie between.", "The hybrid's gaps of these glasses can miss those of real films by about 2 eV either way. Silica's is 9.9 eV against a measured 8.9 (Afanas'ev and Stesmans, 2000).", "The quick quench leaves defects in some films, such as molecules of water, or silicon with under four anions."], "this_stack": {"electron_barrier_ev": 2.23, "hole_barrier_ev": 2.56, "r2scan_gap_at_one_k_point_ev": 1.99}, "mean_of_all_stacks": {"electron_barrier_ev": 2.383, "hole_barrier_ev": 2.412, "percent_with_a_gap": 100.0}, "partly_crystallised": false, "strongest_bragg_peak_of_the_cations": 0.287, "closest_pair_across_without_hydrogen": {"atoms": "Se–O", "angstrom": 2.98}, "hydrogens_on_no_anion": 0, "oxygens_with_two_or_more_hydrogens": 0, "quench_ps": 14.7, "structure_from_learned_potential": {"lattice_angstrom": [[11.46, 0.0, 0.0], [-5.73, 9.924, 0.0], [0.0, 0.0, 26.192]], "sites_fractional": [["Mo", 0.1895, 0.6948, 0.0623], ["Se", 0.8571, 0.3636, 0.999], ["Se", 0.8554, 0.3614, 0.1257], ["Mo", 0.3575, 0.0291, 0.0619], ["Se", 0.0225, 0.6952, 0.9994], ["Se", 0.0236, 0.6951, 0.1258], ["Mo", 0.1905, 0.1952, 0.0627], ["Se", 0.8576, 0.8623, 0.9998], ["Se", 0.8561, 0.8626, 0.1245], ["Mo", 0.3549, 0.5287, 0.0623], ["Se", 0.0252, 0.1974, 0.9995], ["Se", 0.0237, 0.1959, 0.1254], ["Mo", 0.523, 0.862, 0.0613], ["Se", 0.1888, 0.5285, 0.9989], ["Se", 0.1895, 0.529, 0.1259], ["Mo", 0.5243, 0.3622, 0.0629], ["Se", 0.1889, 0.0275, 0.9995], ["Se", 0.1922, 0.0295, 0.1253], ["Mo", 0.6887, 0.6942, 0.0623], ["Se", 0.3578, 0.3632, 0.0005], ["Se", 0.3565, 0.3627, 0.1259], ["Mo", 0.8576, 0.0305, 0.062], ["Se", 0.5229, 0.6946, 0.9986], ["Se", 0.521, 0.6947, 0.1245], ["Mo", 0.6902, 0.197, 0.0617], ["Se", 0.3557, 0.8616, 0.9986], ["Se", 0.3574, 0.862, 0.1249], ["Mo", 0.856, 0.5285, 0.0627], ["Se", 0.5231, 0.1965, 0.9988], ["Se", 0.5236, 0.195, 0.1255], ["Mo", 0.0244, 0.8619, 0.0628], ["Se", 0.6898, 0.5288, 0.9994], ["Se", 0.6896, 0.5292, 0.1261], ["Mo", 0.0231, 0.3631, 0.0626], ["Se", 0.6921, 0.0305, 0.9984], ["Se", 0.6888, 0.0292, 0.1243], ["O", 0.6508, 0.9896, 0.6002], ["Mg", 0.3498, 0.9416, 0.5318], ["Al", 0.801, 0.6606, 0.6198], ["O", 0.5876, 0.7779, 0.522], ["O", 0.7414, 0.7553, 0.8858], ["O", 0.0706, 0.8233, 0.4283], ["Al", 0.7897, 0.4496, 0.4825], ["Al", 0.1201, 0.0781, 0.7467], ["Al", 0.3458, 0.7831, 0.6491], ["O", 0.3288, 0.0373, 0.3076], ["Al", 0.0147, 0.6358, 0.6623], ["Al", 0.7551, 0.5164, 0.7313], ["O", 0.1266, 0.3411, 0.6405], ["O", 0.3469, 0.2281, 0.6359], ["O", 0.1703, 0.7736, 0.5287], ["Al", 0.3853, 0.5616, 0.4111], ["Al", 0.0883, 0.6922, 0.454], ["O", 0.1846, 0.2341, 0.7149], ["O", 0.2705, 0.1945, 0.896], ["O", 0.7337, 0.3807, 0.5468], ["Al", 0.1782, 0.2167, 0.6425], ["Mg", 0.652, 0.8473, 0.3722], ["Al", 0.0905, 0.831, 0.5688], ["O", 0.746, 0.6579, 0.5568], ["O", 0.4579, 0.4719, 0.5283], ["O", 0.1443, 0.9473, 0.7276], ["O", 0.7424, 0.4925, 0.6386], ["O", 0.6626, 0.8417, 0.2244], ["O", 0.2893, 0.408, 0.447], ["O", 0.7972, 0.3295, 0.4421], ["Mg", 0.6898, 0.9897, 0.2766], ["Mg", 0.0969, 0.3493, 0.7119], ["O", 0.5315, 0.1481, 0.3889], ["Mg", 0.3482, 0.703, 0.3163], ["O", 0.9743, 0.7173, 0.6129], ["Mg", 0.1758, 0.3262, 0.3796], ["O", 0.488, 0.7385, 0.4192], ["Mg", 0.5182, 0.448, 0.331], ["O", 0.4943, 0.1265, 0.8259], ["O", 0.4244, 0.8303, 0.7804], ["O", 0.9473, 0.7162, 0.3114], ["Mg", 0.2593, 0.3565, 0.7886], ["Mg", 0.2468, 0.656, 0.5305], ["Mg", 0.687, 0.2943, 0.8286], ["Al", 0.5541, 0.8217, 0.5813], ["Mg", 0.7859, 0.078, 0.8763], ["O", 0.7328, 0.9593, 0.6981], ["O", 0.0255, 0.5617, 0.4053], ["O", 0.8727, 0.2706, 0.5868], ["O", 0.9406, 0.9853, 0.7401], ["Al", 0.0449, 0.3919, 0.5985], ["O", 0.5812, 0.9643, 0.8737], ["O", 0.2251, 0.5013, 0.7565], ["O", 0.3351, 0.303, 0.3275], ["Mg", 0.9145, 0.2395, 0.3049], ["Al", 0.5931, 0.2257, 0.5296], ["O", 0.1247, 0.313, 0.8428], ["O", 0.7638, 0.7419, 0.3644], ["O", 0.843, 0.0399, 0.3329], ["Mg", 0.0041, 0.0747, 0.2825], ["Mg", 0.9678, 0.8681, 0.3782], ["O", 0.3847, 0.7934, 0.5825], ["O", 0.2855, 0.5246, 0.3558], ["Mg", 0.5467, 0.9147, 0.7179], ["Mg", 0.3717, 0.1949, 0.8323], ["O", 0.8638, 0.126, 0.2425], ["Al", 0.5223, 0.9914, 0.8128], ["Mg", 0.7483, 0.9073, 0.4818], ["O", 0.0953, 0.2727, 0.304], ["Al", 0.8119, 0.0452, 0.7578], ["O", 0.7863, 0.7669, 0.6641], ["Mg", 0.5551, 0.0777, 0.6259], ["Mg", 0.9762, 0.3223, 0.8163], ["O", 0.9602, 0.0482, 0.8891], ["O", 0.5209, 0.2554, 0.4774], ["O", 0.9477, 0.813, 0.8293], ["O", 0.7384, 0.3704, 0.7578], ["O", 0.5553, 0.8098, 0.3091], ["Al", 0.5521, 0.5172, 0.7727], ["O", 0.0431, 0.9579, 0.237], ["O", 0.1896, 0.2031, 0.5651], ["Mg", 0.2575, 0.3809, 0.5233], ["O", 0.2822, 0.1229, 0.4095], ["O", 0.9744, 0.4787, 0.6354], ["O", 0.726, 0.5953, 0.7848], ["Al", 0.5519, 0.6974, 0.2616], ["Al", 0.4641, 0.0289, 0.3357], ["Al", 0.2666, 0.1277, 0.3423], ["Mg", 0.6534, 0.1222, 0.4407], ["Mg", 0.748, 0.2331, 0.7226], ["Mg", 0.0071, 0.5898, 0.3319], ["Al", 0.7974, 0.3779, 0.6118], ["Al", 0.5783, 0.6284, 0.5489], ["O", 0.521, 0.5287, 0.3994], ["O", 0.0945, 0.0117, 0.3313], ["O", 0.8188, 0.2498, 0.8553], ["O", 0.1854, 0.7396, 0.6656], ["O", 0.2497, 0.6917, 0.4565], ["Mg", 0.9727, 0.8024, 0.7573], ["Al", 0.3059, 0.1351, 0.5731], ["O", 0.9776, 0.0139, 0.4264], ["O", 0.6221, 0.1087, 0.3038], ["O", 0.0084, 0.0526, 0.6377], ["O", 0.8867, 0.3783, 0.3351], ["Al", 0.8638, 0.7226, 0.5045], ["Mg", 0.7978, 0.6345, 0.8525], ["O", 0.4279, 0.9535, 0.6722], ["Mg", 0.6849, 0.2918, 0.3414], ["O", 0.7262, 0.004, 0.4233], ["Al", 0.7743, 0.112, 0.558], ["O", 0.9874, 0.2651, 0.4026], ["O", 0.5496, 0.6782, 0.6103], ["Mg", 0.125, 0.8849, 0.2863], ["O", 0.158, 0.4706, 0.5489], ["Al", 0.3721, 0.6639, 0.7548], ["Mg", 0.2484, 0.9437, 0.6738], ["O", 0.7879, 0.9692, 0.8175], ["O", 0.1758, 0.6982, 0.2888], ["Mg", 0.5795, 0.6716, 0.6846], ["Al", 0.9364, 0.3866, 0.4011], ["Al", 0.119, 0.1675, 0.8655], ["Mg", 0.2693, 0.4199, 0.2885], ["O", 0.4345, 0.9698, 0.4622], ["O", 0.4334, 0.3765, 0.8041], ["Al", 0.6925, 0.6287, 0.4167], ["O", 0.2154, 0.9684, 0.6017], ["O", 0.6891, 0.5075, 0.4572], ["Al", 0.8942, 0.0865, 0.3978], ["O", 0.3848, 0.8644, 0.3623], ["O", 0.7726, 0.7597, 0.4614], ["O", 0.626, 0.601, 0.2786], ["O", 0.5118, 0.6409, 0.7605], ["Mg", 0.5415, 0.3425, 0.6576], ["O", 0.9259, 0.6371, 0.7164], ["Al", 0.7714, 0.6361, 0.3141], ["O", 0.6967, 0.4698, 0.34], ["O", 0.9189, 0.2316, 0.746], ["O", 0.7367, 0.4523, 0.8746], ["O", 0.861, 0.044, 0.5307], ["O", 0.6649, 0.1271, 0.5156], ["O", 0.4249, 0.723, 0.6889], ["O", 0.3785, 0.592, 0.2564], ["O", 0.6735, 0.2506, 0.6544], ["O", 0.6535, 0.0664, 0.7645], ["Mg", 0.4813, 0.4019, 0.4623], ["O", 0.4687, 0.131, 0.5741], ["O", 0.9948, 0.8788, 0.5303], ["Mg", 0.1262, 0.0013, 0.4586], ["O", 0.1801, 0.1295, 0.8083], ["O", 0.585, 0.486, 0.7075], ["O", 0.2828, 0.0648, 0.5063], ["Al", 0.8708, 0.942, 0.6767], ["O", 0.9313, 0.6116, 0.4941], ["Mg", 0.006, 0.0416, 0.5627], ["Al", 0.4053, 0.1091, 0.4434], ["Al", 0.3916, 0.8207, 0.4258], ["Al", 0.8705, 0.8995, 0.8518], ["H", 0.7235, 0.8463, 0.1982], ["H", 0.1665, 0.6655, 0.2543], ["H", 0.8732, 0.1538, 0.2075], ["H", 0.012, 0.9295, 0.2029], ["H", 0.7703, 0.4317, 0.9049], ["H", 0.5335, 0.9781, 0.9011], ["H", 0.3069, 0.2482, 0.9262], ["H", 0.6552, 0.7447, 0.8941]]}, "structure_after_r2scan": {"lattice_angstrom": [[11.46, 0.0, 0.0], [-5.73, 9.924, 0.0], [0.0, 0.0, 26.192]], "sites_fractional": [["Mo", 0.2115, 0.7095, 0.061], ["Se", 0.8791, 0.3785, 0.9973], ["Se", 0.8776, 0.3759, 0.1243], ["Mo", 0.379, 0.0435, 0.0609], ["Se", 0.0447, 0.7105, 0.9979], ["Se", 0.0457, 0.7094, 0.1252], ["Mo", 0.212, 0.2089, 0.0613], ["Se", 0.8794, 0.876, 0.9981], ["Se", 0.8764, 0.8765, 0.1238], ["Mo", 0.3765, 0.5431, 0.0605], ["Se", 0.047, 0.2111, 0.9975], ["Se", 0.0458, 0.2103, 0.1244], ["Mo", 0.545, 0.876, 0.0599], ["Se", 0.2103, 0.5433, 0.997], ["Se", 0.2112, 0.543, 0.1247], ["Mo", 0.5464, 0.377, 0.0612], ["Se", 0.2104, 0.0408, 0.9981], ["Se", 0.2141, 0.0439, 0.125], ["Mo", 0.7101, 0.709, 0.0609], ["Se", 0.3795, 0.3773, 0.9986], ["Se", 0.3787, 0.3772, 0.1245], ["Mo", 0.8798, 0.0444, 0.0606], ["Se", 0.5442, 0.7087, 0.9967], ["Se", 0.5412, 0.7078, 0.1233], ["Mo", 0.7118, 0.2108, 0.0601], ["Se", 0.3775, 0.8765, 0.9972], ["Se", 0.3798, 0.8765, 0.1242], ["Mo", 0.8783, 0.5438, 0.0614], ["Se", 0.5446, 0.2104, 0.9969], ["Se", 0.5461, 0.2101, 0.1243], ["Mo", 0.0457, 0.8764, 0.062], ["Se", 0.7123, 0.5442, 0.9977], ["Se", 0.7114, 0.5436, 0.1249], ["Mo", 0.0452, 0.3771, 0.0609], ["Se", 0.7141, 0.0444, 0.9968], ["Se", 0.711, 0.0436, 0.1231], ["O", 0.6422, 0.9821, 0.6009], ["Mg", 0.344, 0.9384, 0.5314], ["Al", 0.7942, 0.6558, 0.6206], ["O", 0.5716, 0.7651, 0.5234], ["O", 0.7334, 0.7534, 0.8871], ["O", 0.0726, 0.824, 0.4275], ["Al", 0.7855, 0.4488, 0.4835], ["Al", 0.1115, 0.074, 0.7473], ["Al", 0.3368, 0.7794, 0.6503], ["O", 0.3274, 0.0341, 0.3068], ["Al", 0.0072, 0.6309, 0.6631], ["Al", 0.7471, 0.5111, 0.7308], ["O", 0.1206, 0.3367, 0.6403], ["O", 0.3364, 0.2201, 0.6371], ["O", 0.1651, 0.7685, 0.528], ["Al", 0.3843, 0.5606, 0.4111], ["Al", 0.0861, 0.6921, 0.4551], ["O", 0.1756, 0.2304, 0.7161], ["O", 0.263, 0.1969, 0.897], ["O", 0.7299, 0.3795, 0.5478], ["Al", 0.1694, 0.2106, 0.6428], ["Mg", 0.6542, 0.8498, 0.3715], ["Al", 0.0837, 0.8237, 0.5687], ["O", 0.7381, 0.6543, 0.5579], ["O", 0.4502, 0.4612, 0.53], ["O", 0.138, 0.9448, 0.7282], ["O", 0.7381, 0.4888, 0.6406], ["O", 0.6621, 0.8411, 0.2225], ["O", 0.2873, 0.4073, 0.4471], ["O", 0.7944, 0.3291, 0.4433], ["Mg", 0.6889, 0.9888, 0.2764], ["Mg", 0.0878, 0.3461, 0.7115], ["O", 0.5298, 0.1457, 0.3884], ["Mg", 0.3488, 0.7005, 0.3161], ["O", 0.9676, 0.7122, 0.6135], ["Mg", 0.1721, 0.3244, 0.381], ["O", 0.488, 0.7383, 0.4187], ["Mg", 0.5193, 0.4486, 0.3305], ["O", 0.4853, 0.1217, 0.8269], ["O", 0.4161, 0.8253, 0.7819], ["O", 0.9483, 0.7153, 0.3103], ["Mg", 0.2509, 0.3545, 0.7884], ["Mg", 0.2434, 0.6513, 0.5301], ["Mg", 0.6785, 0.2898, 0.8284], ["Al", 0.5444, 0.8133, 0.5831], ["Mg", 0.7795, 0.0764, 0.8763], ["O", 0.7238, 0.953, 0.6995], ["O", 0.0221, 0.5607, 0.4062], ["O", 0.8658, 0.2645, 0.5878], ["O", 0.9326, 0.9816, 0.7409], ["Al", 0.0381, 0.3869, 0.5983], ["O", 0.575, 0.9627, 0.8748], ["O", 0.2129, 0.4974, 0.7571], ["O", 0.3388, 0.3013, 0.3249], ["Mg", 0.9146, 0.2373, 0.3072], ["Al", 0.5887, 0.2245, 0.5305], ["O", 0.116, 0.3094, 0.8428], ["O", 0.7646, 0.7395, 0.3648], ["O", 0.8399, 0.0359, 0.3344], ["Mg", 0.0051, 0.0741, 0.2829], ["Mg", 0.969, 0.8697, 0.3784], ["O", 0.3762, 0.7876, 0.584], ["O", 0.2857, 0.5226, 0.3555], ["Mg", 0.538, 0.9106, 0.7187], ["Mg", 0.361, 0.1886, 0.8329], ["O", 0.866, 0.1245, 0.2438], ["Al", 0.5138, 0.9866, 0.8136], ["Mg", 0.7286, 0.898, 0.4834], ["O", 0.0954, 0.2706, 0.3054], ["Al", 0.8042, 0.0406, 0.7585], ["O", 0.7794, 0.761, 0.6657], ["Mg", 0.5474, 0.0723, 0.6258], ["Mg", 0.9695, 0.322, 0.8158], ["O", 0.953, 0.0447, 0.8904], ["O", 0.5212, 0.2533, 0.4768], ["O", 0.9392, 0.8075, 0.8299], ["O", 0.7308, 0.3654, 0.7579], ["O", 0.5559, 0.8081, 0.3084], ["Al", 0.5416, 0.5084, 0.7724], ["O", 0.0458, 0.9594, 0.2359], ["O", 0.1806, 0.196, 0.5654], ["Mg", 0.2502, 0.374, 0.5233], ["O", 0.2823, 0.1241, 0.4087], ["O", 0.9689, 0.4741, 0.6359], ["O", 0.7152, 0.5881, 0.7848], ["Al", 0.5533, 0.6966, 0.261], ["Al", 0.4628, 0.0267, 0.3354], ["Al", 0.2677, 0.1273, 0.3414], ["Mg", 0.6509, 0.123, 0.4421], ["Mg", 0.74, 0.2281, 0.7226], ["Mg", 0.0066, 0.5887, 0.3326], ["Al", 0.7918, 0.3737, 0.6126], ["Al", 0.5679, 0.6188, 0.5508], ["O", 0.5194, 0.5272, 0.3991], ["O", 0.0951, 0.0111, 0.3307], ["O", 0.8128, 0.2485, 0.8557], ["O", 0.1773, 0.7366, 0.6672], ["O", 0.2476, 0.6897, 0.4561], ["Mg", 0.9687, 0.7982, 0.758], ["Al", 0.2986, 0.1303, 0.5732], ["O", 0.9818, 0.0173, 0.4256], ["O", 0.6198, 0.1063, 0.3026], ["O", 0.0003, 0.0468, 0.6386], ["O", 0.8843, 0.376, 0.3358], ["Al", 0.8551, 0.7192, 0.5053], ["Mg", 0.7874, 0.6301, 0.8525], ["O", 0.4203, 0.9502, 0.6728], ["Mg", 0.6823, 0.2895, 0.3404], ["O", 0.7233, 0.0034, 0.4244], ["Al", 0.7666, 0.1057, 0.5592], ["O", 0.9829, 0.2639, 0.4028], ["O", 0.5406, 0.67, 0.612], ["Mg", 0.1252, 0.8847, 0.286], ["O", 0.1501, 0.4648, 0.5483], ["Al", 0.3619, 0.6592, 0.7554], ["Mg", 0.2418, 0.9428, 0.6737], ["O", 0.7807, 0.9656, 0.8184], ["O", 0.1748, 0.6911, 0.2886], ["Mg", 0.5701, 0.6647, 0.6857], ["Al", 0.9323, 0.3861, 0.4021], ["Al", 0.1102, 0.1647, 0.8657], ["Mg", 0.2698, 0.4176, 0.289], ["O", 0.4309, 0.9672, 0.4618], ["O", 0.4231, 0.3697, 0.805], ["Al", 0.6897, 0.6289, 0.4175], ["O", 0.2105, 0.9621, 0.6008], ["O", 0.6856, 0.5086, 0.4587], ["Al", 0.8917, 0.0848, 0.3996], ["O", 0.3848, 0.8623, 0.3616], ["O", 0.7677, 0.7608, 0.4618], ["O", 0.6302, 0.6032, 0.2777], ["O", 0.4976, 0.6296, 0.7611], ["Mg", 0.5331, 0.3355, 0.657], ["O", 0.9198, 0.6316, 0.7178], ["Al", 0.7729, 0.6353, 0.3142], ["O", 0.6971, 0.4685, 0.3394], ["O", 0.9107, 0.2267, 0.7466], ["O", 0.7358, 0.45, 0.875], ["O", 0.8489, 0.0334, 0.5314], ["O", 0.6579, 0.1231, 0.5172], ["O", 0.4167, 0.7196, 0.6901], ["O", 0.3801, 0.5895, 0.2554], ["O", 0.6666, 0.2451, 0.6546], ["O", 0.6455, 0.0625, 0.7657], ["Mg", 0.4779, 0.3988, 0.4626], ["O", 0.4638, 0.1316, 0.5751], ["O", 0.989, 0.8735, 0.5308], ["Mg", 0.1254, 0.0004, 0.4586], ["O", 0.1687, 0.1211, 0.8095], ["O", 0.575, 0.478, 0.7076], ["O", 0.281, 0.0644, 0.506], ["Al", 0.8621, 0.9365, 0.6775], ["O", 0.9266, 0.6117, 0.4943], ["Mg", 0.9964, 0.0345, 0.563], ["Al", 0.4028, 0.1074, 0.4432], ["Al", 0.3891, 0.8185, 0.4253], ["Al", 0.8644, 0.8966, 0.8524], ["H", 0.7362, 0.8493, 0.2027], ["H", 0.1641, 0.6554, 0.2545], ["H", 0.8775, 0.1561, 0.2092], ["H", 0.015, 0.9305, 0.2018], ["H", 0.7834, 0.4296, 0.9004], ["H", 0.5269, 0.9773, 0.9019], ["H", 0.3077, 0.2691, 0.9212], ["H", 0.6458, 0.7448, 0.8897]]}, "definitions": "The barrier for holes is the channel's valence edge less the insulator's, and that for electrons is the insulator's conduction edge less the channel's. By our own rule, the glass's valence edge passes over one filled level for every 20 anions, which in oxides usually puts it 0.2 to 0.7 eV under the highest, and with nitrogen can put it further. Its conduction edge passes over up to as many empty levels that are spread over fewer than ten atoms.", "run_times": ["r²SCAN and HSE06 on the channel in our DFT code, 2 runs (3 to 12 atoms): 10 to 58 s each on 16 vCPUs (AMD EPYC).", "melt, quench and vibrations of the glass with PET-MAD, 6 runs (126 atoms): 1,269 to 2,663 s each on 4 vCPUs (AMD EPYC, Intel Xeon).", "r²SCAN relaxation of the glass in our DFT code, 6 runs (126 atoms): 90 to 244 s each on 16 vCPUs (AMD EPYC, Intel Xeon).", "levels of the glass in our DFT code, once with HSE06 and twice with dielectric-dependent PBE0, 6 runs (126 atoms): 185 to 324 s each on 16 vCPUs (AMD EPYC).", "melt and quench of the film with PET-MAD, 16 runs (165 atoms): 1,434 to 2,857 s each on 4 vCPUs (AMD EPYC, Intel Xeon).", "relaxation of the sheet on the film with PET-MAD and D3, 16 runs (201 atoms): 438 to 733 s each on 4 vCPUs (AMD EPYC, Intel Xeon).", "r²SCAN+rVV10 relaxation of the stack in our DFT code, 16 runs (201 atoms): 74 to 218 s each on 16 vCPUs (AMD EPYC, Intel Xeon)."]}